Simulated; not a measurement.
{"formula": "Ti4Ir5In", "space_group": "P4/mmm", "property": "plasma frequency and Fermi velocity", "method": {"name": "r²SCAN", "program": "The DFT code and BoltzTraP2 26.3.1", "known_error": "In our tests on 28 metals, its plasma frequencies missed the measured ones by 13% in the median and were mostly too high, most of all in the magnets Fe and FeSn, at 1.7 and 2.6 times the measured."}, "notes": ["BoltzTraP2 interpolated the bands from 144 irreducible k-points. The sums over the Fermi surface are at 300 K, without spin–orbit coupling. The plasma frequency is Drude's, unscreened. All electrons are taken to have one mean free path λ, which isn't calculated. Correlations that make electrons heavier are left out."], "values": {"plasma_frequency_eV": 4.63, "rms_fermi_velocity_1e5_m_per_s": 3.51, "resistivity_times_mean_free_path_1e-16_ohm_m2": 8.93, "lowest_plasma_frequency_eV": 1.12, "highest_plasma_frequency_eV": 5.61, "resistivity_times_mean_free_path_along_best_axis_1e-16_ohm_m2": 6.15, "resistivity_times_mean_free_path_along_worst_axis_1e-16_ohm_m2": 92.8}, "structure": {"cell": {"a": 3.212, "c": 14.89}, "sites": [["Ti", "2g", 0, 0, 0.0974], ["Ti", "2g", 0, 0, 0.2956], ["Ir", "1c", 0.5, 0.5, 0], ["Ir", "2h", 0.5, 0.5, 0.1946], ["Ir", "2h", 0.5, 0.5, 0.3878], ["In", "1b", 0, 0, 0.5]], "relaxed_in": "r²SCAN", "starting_structure": "a calculated one from the Alexandria database"}, "ground_state": {"method": "r²SCAN", "program": "dft", "energy_above_hull_meV_per_atom": 107, "magnetic_order": "none"}, "notes_on_the_results": {"notes": ["The plasma frequency is 5.61 eV in the ab plane and 1.12 along c, with a root mean square of 4.63. On their own k-mesh, these sums have 1.02 states per eV and atom at the Fermi level.", "The resistivity times λ is 6.15 × 10⁻¹⁶ Ω m² in the ab plane and 92.8 along c, with a harmonic mean of 8.93."]}, "run_times": {"this_property": ["r²SCAN single point with band energies (10 atoms, 288 k-points, bands at 63 k-points): 27 s on 4 vCPUs (Intel Xeon).", "r²SCAN single point with band energies, 2 runs (10 atoms, 288 k-points): 7 s (bands at 144 k-points) and 10 s (bands at 320 k-points) on 16 vCPUs (AMD EPYC).", "BoltzTraP2, band interpolation and Boltzmann transport, 2 runs (10 atoms, 8 bands): 4 s (144 irreducible k-points) and 5 s (63 irreducible k-points) on 4 vCPUs (AMD EPYC).", "Together these used 6.9 vCPU-minutes."]}}